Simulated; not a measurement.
{"formula": "ScPd2Si3", "space_group": "C2/m", "property": "plasma frequency and Fermi velocity", "method": {"name": "r²SCAN", "program": "The DFT code and BoltzTraP2 26.3.1", "known_error": "In our tests on 28 metals, its plasma frequencies missed the measured ones by 13% in the median and were mostly too high, most of all in the magnets Fe and FeSn, at 1.7 and 2.6 times the measured."}, "notes": ["BoltzTraP2 interpolated the bands from 2414 irreducible k-points. The sums over the Fermi surface are at 300 K, without spin–orbit coupling. The plasma frequency is Drude's, unscreened. All electrons are taken to have one mean free path λ, which isn't calculated. Correlations that make electrons heavier are left out."], "structure": {"cell": {"a": 5.621, "b": 5.647, "c": 12.664, "beta": 102.92}, "sites": [["Sc", "4i", 0.1519, 0, 0.7949], ["Pd", "4g", 0, 0.2507, 0], ["Pd", "4i", 0.4175, 0, 0.3036], ["Si", "4i", 0.307, 0, 0.1145], ["Si", "8j", 0.1759, 0.2171, 0.4067]], "relaxed_in": "r²SCAN", "starting_structure": "a calculated one from the Alexandria database"}, "values": {"plasma_frequency_eV": 3.83, "rms_fermi_velocity_1e5_m_per_s": 4.54, "resistivity_times_mean_free_path_1e-16_ohm_m2": 16.4, "lowest_plasma_frequency_eV": 2.74, "highest_plasma_frequency_eV": 4.35, "resistivity_times_mean_free_path_along_best_axis_1e-16_ohm_m2": 13.0, "resistivity_times_mean_free_path_along_worst_axis_1e-16_ohm_m2": 29.1}, "ground_state": {"method": "r²SCAN", "program": "dft", "energy_above_hull_meV_per_atom": 71, "magnetic_order": "none"}, "notes_on_the_results": {"notes": ["The plasma frequency is 4.35 eV along b, 4.18 at 5° from a and 2.74 at 5° from the normal to the ab plane, with a root mean square of 3.83. On their own k-mesh, these sums have 0.44 states per eV and atom at the Fermi level.", "The resistivity times λ is 13.0 × 10⁻¹⁶ Ω m² along b, 13.9 at 5° from a and 29.1 at 5° from the normal to the ab plane, with a harmonic mean of 16.4."]}, "run_times": {"this_property": ["r²SCAN single point with band energies, 8 runs (12 atoms, 300 k-points): from 10 s (bands at 124 k-points) to 29 s (bands at 1,207 k-points) on 16 vCPUs (AMD EPYC), summing to 2.3 min.", "BoltzTraP2, band interpolation and Boltzmann transport, 4 runs (12 atoms, 6 bands): from 4 s (320 irreducible k-points) to 31 s (2,414 irreducible k-points) on 4 vCPUs (Intel Xeon), summing to 45 s.", "Together these used 40 vCPU-minutes."]}}